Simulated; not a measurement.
{"formula": "Zr3Cu4Zn4", "space_group": "Immm", "property": "electric field gradients and quadrupole couplings", "method": {"name": "r²SCAN", "program": "dft", "known_error": "In our tests on 74 crystals, 83 quadrupole couplings of various elements lay typically 10% from the measured ones, and within 25% four times in five, though small ones can be far off."}, "notes": ["The gradients are for atoms at rest. Vzz is the tensor's principal value of largest size. A coupling is the size of eQVzz/h, for the isotope's tabulated quadrupole moment Q (Stone, IAEA, INDC(NDS)-0833, 2021). A site's number counts its element's sites in the structure's order."], "caution": "Some of these results are doubtful; see the notes after them.", "values": {"sites": {"Zr1": {"Vzz_1e21_V_per_m2": -2.49, "asymmetry": 0.33, "isotope": "91Zr", "quadrupole_coupling_size_MHz": 10.6, "highest_NQR_line_MHz": 3.11}, "Zr2": {"Vzz_1e21_V_per_m2": -2.53, "asymmetry": 0.74, "isotope": "91Zr", "quadrupole_coupling_size_MHz": 10.8, "highest_NQR_line_MHz": 2.98}, "Cu1": {"Vzz_1e21_V_per_m2": 5.26, "asymmetry": 0.22, "Vzz_axis": "along a", "isotope": "63Cu", "quadrupole_coupling_size_MHz": 28.0, "highest_NQR_line_MHz": 14.1}, "Cu2": {"Vzz_1e21_V_per_m2": 2.99, "asymmetry": 0.07, "Vzz_axis": "along a", "isotope": "63Cu", "quadrupole_coupling_size_MHz": 15.9, "highest_NQR_line_MHz": 7.96}, "Zn1": {"Vzz_1e21_V_per_m2": 4.24, "asymmetry": 0.74, "isotope": "67Zn", "quadrupole_coupling_size_MHz": 12.5, "highest_NQR_line_MHz": 3.45}, "Zn2": {"Vzz_1e21_V_per_m2": 6.98, "asymmetry": 0.13, "isotope": "67Zn", "quadrupole_coupling_size_MHz": 20.6, "highest_NQR_line_MHz": 6.15}}}, "structure": {"cell": {"a": 2.966, "b": 4.267, "c": 26.798}, "sites": [["Zr", "2a", 0, 0, 0], ["Zr", "4j", 0.5, 0, 0.3597], ["Cu", "4i", 0, 0, 0.4537], ["Cu", "4j", 0.5, 0, 0.1855], ["Zn", "4i", 0, 0, 0.2628], ["Zn", "4j", 0.5, 0, 0.0933]], "relaxed_in": "r²SCAN", "starting_structure": "a calculated one from the Alexandria database"}, "ground_state": {"method": "r²SCAN", "program": "dft", "energy_above_hull_meV_per_atom": 81, "magnetic_order": "none"}, "notes_on_the_results": {"notes": ["By Löwdin's projections, Cu1's d orbitals hold 9.70 electrons, and dxy + dx²−y² − (dxz + dyz)/2 − dz² is −0.03, with z along the axis of Vzz; Cu2's d orbitals hold 9.74 electrons, and dxy + dx²−y² − (dxz + dyz)/2 − dz² is −0.02, with z along the axis of Vzz. These counts move charge from anions to cations, so they compare only between sites with like neighbours, and to about 0.03 electron. A positive imbalance makes Vzz more positive, but uneven p orbitals, which aren't counted, often outweigh it.", "At Zr1, Zr2, Zn1 and Zn2, a coarser mesh of k-points may change the gradient by up to a quarter, or by 0.04 × 10²¹ V/m² where it is small."]}, "run_times": {"this_property": ["r²SCAN single point with electric field gradients, 2 runs (11 atoms): 15 s (720 k-points) and 22 s (1,152 k-points) on 16 vCPUs (AMD EPYC).", "r²SCAN single point (11 atoms, 720 k-points): 21 s on 16 vCPUs (AMD EPYC).", "Together these used 15 vCPU-minutes."]}}